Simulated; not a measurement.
{"formula": "BeS", "space_group": "F-43m", "property": "the gap and the moments in a hybrid functional", "method": {"name": "a hybrid functional, starting from the crystal as relaxed in r²SCAN", "program": "dft", "settings": {"hybrid": "PBE0"}, "run_in": "PBE0", "as_run": ["The DFT code calculated the crystal as relaxed in r²SCAN, with no atom moved, in PBE0, which has 25% exact exchange at every range, with the rest of exchange and correlation from PBE."], "in_general": "Bands and any moments are made self-consistent in the hybrid from the ground state's magnetic order, with atoms held and without spin–orbit coupling. The less a crystal screens, the more exact exchange it needs. In our tests against 125 nonmagnetic solids' measured gaps, HSE06 was mostly nearer where PBE0 gave under 5 eV, which averaged 0.5 too wide. PBE0 was nearer above. Beyond 6.5 eV both fell short. The DFT code gives the levels and the moments, and our own scripts find the band edges among them."}, "notes": ["The DFT code calculated the crystal as relaxed in r²SCAN, with no atom moved, in PBE0, which has 25% exact exchange at every range, with the rest of exchange and correlation from PBE."], "values": {"band_gap_by_PBE0_in_eV": 4.8}, "structure": {"cell": {"a": 4.869}, "sites": [["Be", "4a", 0, 0, 0], ["S", "4c", 0.25, 0.25, 0.25]], "relaxed_in": "r²SCAN", "starting_structure": "a measured one from the Crystallography Open Database"}, "notes_on_the_results": {"notes": ["Band gap (PBE0): 4.80 eV, indirect, from Γ to X. The least direct gap is 7.52 eV, at a point near k = (0.09, 0.03, 0). r²SCAN's own gap is 3.59 eV, and its least direct gap is 6.21 eV. Here k is in the reciprocal axes of the conventional cell."]}, "run_times": {"this_calculation": ["PBE0 single point with band energies (2 atoms, 6×6×6 k-mesh, bands at 2 k-points): 7 s on 16 vCPUs (Intel Xeon)."]}}